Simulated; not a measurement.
{"formula": "Pt2Al", "space_group": "Pnma", "property": "core-level shift in X-ray photoemission", "of": {"line": "Al 2p", "reference": "aluminium, in space group 225"}, "method": {"name": "r²SCAN without spin–orbit coupling, with a core electron lifted to the Fermi level on one atom in a supercell of 48 atoms, and the valence electrons relaxed (ΔSCF). Our own script subtracts the reference crystal's result", "program": "VASP 6.6.1", "known_error": "In our tests on 43 lines of metals it missed the measured shifts by 0.3 eV on average, and Pd's and Pt's in intermetallics were about 0.6 too high."}, "notes": ["A positive shift is a higher binding energy than the reference's. The initial-state part is from the level's depth in the ground state, and the screening part is positive where the hole is screened less well than in the reference. Satellites, vibrations and surfaces are left out.", "The level's depth is from the crystal's own cell, and the screening part from two runs of the supercell with the same settings, with the hole and without. There the hole's atom is a species of its own, and the others may have softer PAW files.", "The reference was calculated at its measured structure."], "structure": {"cell": {"a": 5.419, "b": 4.07, "c": 7.94}, "sites": [["Pt", "4c", 0.0455, 0.25, 0.2092], ["Pt", "4c", 0.1594, 0.25, 0.5684], ["Al", "4c", 0.1893, 0.25, 0.8962]], "relaxed_in": "r²SCAN", "starting_structure": "a calculated one from the Materials Project"}, "values": {"binding_energy_from_the_fermi_level_eV": 72.88, "binding_energy_shift_eV": 0.18, "initial_state_part_eV": -0.33, "screening_part_eV": 0.51, "counted_from": "the Fermi level", "reference_counted_from": "the Fermi level"}, "ground_state": {"method": "r²SCAN", "program": "our DFT code", "energy_above_hull_meV_per_atom": 0, "magnetic_order": "none"}, "run_times": {"this_property": ["VASP, r²SCAN ground state with its core levels, 2 runs: 12 s (1 atom, 23×23×23 k-mesh) and 3.5 min (12 atoms, 500 k-points) on 16 vCPUs (AMD EPYC).", "VASP, r²SCAN ΔSCF core-level binding energy from a ground state and a core-hole run, 2 runs: 77 s (27 atoms, 4×4×4 k-mesh) and 6.2 min (48 atoms, 32 k-points) on 16 vCPUs.", "Together these used 3.0 vCPU-hours.", "Its runs, timed or not, include those on its reference."]}}